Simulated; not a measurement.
{"formula": "Li2WO4", "space_group": "C2/c", "property": "effective masses", "method": {"name": "r²SCAN without spin–orbit coupling or phonons, as the bare bands' conductivity masses, averaged over each edge's carriers at 300 K", "program": "The DFT code and BoltzTraP2 26.3.1"}, "notes": ["A carrier's mass is the harmonic mean over directions.", "The distance to the next band is the least at one k-point, among the states within 0.1 eV of the edge.", "Spin–orbit coupling on its heavy atoms can change the masses markedly.", "Values are capped at 50 mₑ. A heavier mass is only rough, and the interpolation's noise can make it far too light.", "Coordinates of k are in the reciprocal axes of the conventional cell.", "The remaining notes are on the crystal's structure and ground state.", "A real form can lie above another if it is made at high pressure or temperature. DFT can also misrank two forms, as r²SCAN puts rutile above anatase, and hcp Co above bcc.", "In a wide-gap oxide of Ti, V, Nb, Ta, Mo or W, the gap in r²SCAN is typically 0 to 15% below the measured edge of absorption, by our tests."], "caution": "Some of these results are doubtful; see the notes after them.", "values": {"electron_mass_mₑ": 6.6, "electron_masses_by_direction_mₑ": {"along c": 4.3, "along b": 4.8, "normal to the bc plane": "over 50"}, "electron_density_of_states_mass_mₑ": 15, "effective_density_of_conduction_states_at_300_K_per_cm3": 1.4e+21, "conduction_bottom_at": "near k = (0.28, 0.49, 0.14)", "distance_to_the_next_conduction_band_eV": 0.16, "hole_mass_mₑ": 3.6, "hole_masses_by_direction_mₑ": {"at 3° from the normal to the ab plane": 2.6, "at 3° from a": 4.3, "along b": 4.7}, "hole_density_of_states_mass_mₑ": 6.5, "effective_density_of_valence_states_at_300_K_per_cm3": 4.2e+20, "valence_top_at": "near k = (0.06, 0, −0.24)", "distance_to_the_next_valence_band_eV": 0.09}, "structure": {"cell": {"a": 9.755, "b": 5.917, "c": 4.986, "beta": 91.23}, "sites": [["Li", "8f", 0.1982, 0.1492, 0.2572], ["W", "4e", 0, 0.6732, 0.25], ["O", "8f", 0.1073, 0.3994, 0.0616], ["O", "8f", 0.1273, 0.1417, 0.6212]], "relaxed_in": "r²SCAN", "starting_structure": "a measured one from the Crystallography Open Database"}, "ground_state": {"method": "r²SCAN", "program": "dft", "energy_above_hull_meV_per_atom": 7, "magnetic_order": "none"}, "notes_on_the_results": {"notes": ["Electrons, whose edge lies at a point near k = (0.28, 0.49, 0.14): 4.35 mₑ along c, 4.79 along b and 64 normal to the bc plane, with a harmonic mean of 6.60. Their density-of-states mass, with all bands and valleys, is 14.8 mₑ. At the edge's own wavevector, the next band lies 0.44 eV higher. Among the states within 0.1 eV of the edge, that vertical distance falls to about 0.16 eV.", "The remaining notes are on the crystal's structure and ground state.", "The crystal lies 7 meV per atom above another structure of this formula, a measured one (COD 2310515) in space group R-3."], "on_the_method": {"known_error": "We have no test on bands as narrow as its electrons' and holes', whose masses depend strongly on the functional, and whose real carriers often hop as small polarons."}}, "run_times": {"this_property": ["r²SCAN single point with band energies, 5 runs (14 atoms, 72 k-points): from 5 s (bands at 105 k-points) to 18 s (bands at 263 k-points) on 16 vCPUs, summing to 58 s.", "r²SCAN single point with band energies (14 atoms, 72 k-points, bands at 2 k-points): 8 s on 4 vCPUs (AMD EPYC).", "BoltzTraP2, band interpolation and Boltzmann transport (14 atoms, 8 bands, 625 irreducible k-points): 13 s on 4 vCPUs (AMD EPYC).", "Together these used 17 vCPU-minutes."]}}